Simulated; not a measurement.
{"title": "F₂ breaking the Si–Si dimer bond of (*Si)₂(*SiF)SiF, on Si(100)-(2×1), with one F on each dimer atom (doped with P)", "sort": "cleavage of a dimer bond", "process": "chemical etching, by neutral molecules or atoms in a vacuum, with no ions, light or solvent", "equation": "(*Si)₂(*SiF)SiF + F₂(g) → (*Si)₂SiF₂ + *SiF₂", "notation": "A star marks an atom that is bound to the rest of the solid, a dot a dangling bond, and (g) one molecule or atom in the gas.", "surface": "Si(100)-(2×1), with one F on each dimer atom. P took the place of one Si atom below the surface, two bonds from the reacting atom. The cell is neutral.", "molecules": ["F₂, fluorine"], "series": [{"series": "A molecule breaks one of a surface atom's bonds (the proton's relay: none; the surface: Si(100)-(2×1), with one F on each dimer atom; the site: 1; the bond: to *SiF (a dimer bond); the atom's end groups: F; the atom's bonds to the solid: 3; the dopant: P)", "what_changes": "the etchant", "here": "F₂"}, {"series": "A molecule breaks one of a surface atom's bonds (the etchant: F₂; the proton's relay: none; the surface: Si(100)-(2×1), with one F on each dimer atom; the site: 1; the atom's end groups: F; the atom's bonds to the solid: 3; the dopant: P; the kind of bond: one to the solid)", "what_changes": "the bond", "here": "to *SiF (a dimer bond)"}, {"series": "A molecule breaks one of a surface atom's bonds (the etchant: F₂; the proton's relay: none; the surface: Si(100)-(2×1), with one F on each dimer atom; the site: 1; the bond: to *SiF (a dimer bond); the atom's end groups: F; the atom's bonds to the solid: 3)", "what_changes": "the dopant", "here": "P"}, {"series": "A molecule breaks one of a surface atom's bonds (the etchant: X₂; the proton's relay: none; the surface: Si(100)-(2×1), with one X on each dimer atom; the site: 1; the bond: to *SiX (a dimer bond); the atom's end groups: X; the atom's bonds to the solid: 3; the dopant: P)", "what_changes": "the halogen X", "here": "F"}], "method": {"slab": "The slab was cut from the bulk crystal, with 7 atomic layers and an H-capped back. The lowest 2 layers and their H are held. For this record DFT relaxed all but the 32 held atoms of the slab's 80 (Si₅₅PH₁₆F₈), in a periodic cell of 10.87 by 10.87 Å at 90° (1.18 nm²) that is 25 Å high. The cell's sides and the held atoms' places were set beforehand, with our DFT code, another plane-wave PAW code.", "dft": "Plane-wave PAW DFT in VASP 6.6.1, with a cutoff of 500 eV, a 2×2 mesh of k-points shifted from Γ by 0.5 and 0.5 of a step, Gaussian smearing of 0.01 eV and a dipole correction. Each gas is one molecule in a box, at the same cutoff. The PAW datasets are VASP's F_GW_new, H_GW, P_h and Si, whose projectors are applied in real space on slabs. Structures were converged on r²SCAN+rVV10's own forces, to 0.03 eV/Å unless a doubt says otherwise, by our optimiser, in which a learned potential only chooses the next point. Each energy is then a single point from a fresh start, with its total moment held at a whole number. Where a closed shell on a slab had orbitals that polarise easily, or a narrow gap, a start with opposed moments was tried too, and a triplet if that won, if the gap was narrow or, in r²SCAN+rVV10, if one atom had filled and empty levels close together. A molecule with a small gap was tried at other total moments. Other methods began from r²SCAN+rVV10's moments, and on a slab kept an open shell's total. The lowest state is given, and that search can miss a lower one. The values in HSE06-D3(BJ), rev-vdW-DF2 and RPBE are such single points on r²SCAN+rVV10's structures, and not those methods' own minima or saddles. RPBE has no dispersion term, so can put a state that dispersion binds, as it does a large adsorbed molecule, far too high. Short launches in RPBE start each run, seed its spins, and print the charges of r²SCAN+rVV10's orbitals, which they then hold still. Their energies and forces, of which VASP can warn, aren't used. HSE06's exact exchange is on VASP's coarser grid (PRECFOCK = Fast), which by an estimate puts about 1% of such cases off by 0.02 to 0.05 eV, or over 10% of a small value.", "search": "Paths were searched with the potential PET-MAD (PET-MAD-S 1.6, learned from r²SCAN without spin), with D3(BJ) added. From 1 choice of reacting atoms it relaxed 80 poses with the bonds half made, tried to climb from 16 of them to saddles, and drove the bonds from 26 other starts, and found 4 paths, repeats included. One of the lowest paths was then tried in DFT. A path, or another reaction altogether, may exist. Beside those counts, a second search from 34 new starts, with another learned potential, offered DFT no further path. Paths that begin after some other reaction were refused. That was so for 14 of the first search's tries, so another reaction may come first. Products with no other broken bond were also sought from every side of the bond. A further try sought open lines along which to lead the etchant to the bond, but none looked promising in PET-MAD, so DFT followed none.", "zero_point_terms": "They are harmonic, from the vibrations of 10 atoms at and around the reacting bonds, with all the others held. DFT's are from central differences of 0.03 Å, which soften the turning of an X–H, so that a free H₂'s or HF's reads up to about 200i cm⁻¹. "}, "known_errors": ["Where 17 saddles from the same search were set against experiments, mostly for small molecules on silicon and metals, r²SCAN+rVV10's energy from the gas was off by 0.38 eV on average (70% of their mean size), and too low in 16. Against seven measured activation energies of eliminations from silanes, halodisilanes and germanes in the gas, r²SCAN+rVV10 with zero-point terms was off by 0.18 eV on average (8%), and missed our mark on the changes between like reactions (0.28 eV off, or about 100% of their mean size). On those molecules ωB97M-V (7%) and CCSD(T) (5%) met our marks. The highest step of one atom's removal didn't predict the measured activation energies of eight whole etches of Si and SiO₂, and missed our mark. Three of those, all by halogens or their atoms, had a stage for which no path to a stable product was found, and the other five were off by 0.8 eV on average (about 80%). These checks, and any counts of repeated searches, are from calculations in our DFT code, another code. The quickest 26 of 28 steps that were searched afresh in both codes had the same sort of outcome, though in one a search found only a part of the path. Their r²SCAN+rVV10 barriers and other energies differed by a mean 0.018 eV (under 2%), and by at most 0.05 eV but for two reaction energies (0.13 and 0.28 eV), whose searches probably found different products. The other 2 weren't compared.", "In a random 44 steps with a whole barrier, a harder search from another seed moved that by a mean 0.04 eV (3%), and lowered no highest saddle by over 0.05 eV, but in two it found only a barrier 0.3 or 0.5 eV (5 or 48%) higher. Of eight with a partial or stray path, it lowered one by 1.05 eV (75% of those barriers' mean). Of 11 with no barrier, it gave a saddle in one. ", "Energies are electronic ones, extrapolated to no smearing, with no zero-point, thermal or entropy terms and no spin–orbit coupling. They hold for this slab and coverage, and the slab's size wasn't varied for this case.", "One dopant atom in so small a slab is very heavy doping (about 2% of its Si atoms), with no depletion layer. Where its carrier leaves the band for the reacting site, the k-mesh is coarse: in our DFT code a finer one lowered two such barriers on B-doped Si by 0.09 eV (6%). "], "doubts": ["In this step both of the molecule's halves form new bonds. A step in which one atom is taken and the rest escapes as a radical wasn't searched, and may be easier.", "Some of these results are doubtful; see the notes after them."], "reacting_bonds": {"mechanism_searched": "The reacting Si atom gains F, and the Si atom from which it parts gains F.", "where_the_product's_search_began": "directly", "bonds_to_form": ["Si49–F81", "Si52–F82"], "bonds_to_break": ["F81–F82", "Si49–Si52"]}, "outcome": "No path for this step was found, so the barrier is unknown. The search ended thus: “A self-consistent calculation didn't converge.” The product is the lowest that a separate search with the potential found, relaxed by DFT.", "values": [{"quantity": "barrier", "definition": "No path was found.", "eV": null}, {"quantity": "reaction energy", "definition": "The energy of the surface after the step less that of the reactants apart. It's negative where the step releases energy.", "eV": {"r²SCAN+rVV10": -8.4, "HSE06-D3(BJ)": -8.07, "rev-vdW-DF2": -7.85, "RPBE": -7.12}, "agreement": "The slab's 3 methods with dispersion agree on the sign, and span 0.55 eV, or 7% of r²SCAN+rVV10's value. RPBE, without dispersion, has the same sign as r²SCAN+rVV10.", "zero_point_term_to_add_eV": {"r²SCAN+rVV10": 0.08}}], "notes": ["HSE06-D3(BJ)'s values, and any that build on them, are less sure for the surface before the step and the surface after the step, where r²SCAN+rVV10's gap is under 0.3 eV, since exact exchange on so few k-points can open a false gap."], "states": {"about": "All of these are r²SCAN+rVV10's, unless a key names another method. An atom's number is its place in the cell, and a bonded neighbour is any atom within about 1.3 times the sum of the covalent radii, which at a saddle can be a mere contact. Energies count from the surface before the step, with any arriving gas far away. An atom's moment is that within its Voronoi cell. A slab's gap and edges are those of the whole thin slab at its k-points, surface states and underside included, so they aren't the material's own. Those points omit Γ, so they can overstate even the slab's gap, and serve only to compare states. Where a molecule has no bound empty level, its LUMO is a state of its box. The dipole is the whole cell's, and is positive where its positive end is on top. Bader's charges are left out where their basins were doubtful, and on a slab with covalent bonds between like atoms, where their signs can mislead. Hirshfeld's are on another scale, and are usually several times smaller. ", "in_order": [{"state": "the surface before the step", "is": "a minimum", "lengths_Å": {"Si49–Si52": 2.4}, "bonded_neighbours_Å": {"Si49": "F73 1.60, Si48 2.33, Si41 2.36, Si52 2.40", "Si52": "F76 1.60, Si43 2.33, Si44 2.36, Si49 2.40"}, "hirshfeld_charges_e": {"Si49": 0.18, "Si52": 0.18}, "moments_muB": {"cell": 1.0}, "gap_eV": {"r²SCAN+rVV10": 0.0, "HSE06-D3(BJ)": 0.0}, "dipole_e_Å": -1.02}, {"state": "the arriving gas", "is": "a molecule of F₂", "lengths_Å": {"F81–F82": 1.4}, "bonded_neighbours_Å": {"F81": "F82 1.40", "F82": "F81 1.40"}, "hirshfeld_charges_e": {"F81": 0.0, "F82": 0.0}, "homo_lumo_gap_eV": {"r²SCAN+rVV10": 4.66, "HSE06-D3(BJ)": 7.13}}, {"state": "the surface after the step", "is": "a minimum", "energy_eV": -8.4, "lengths_Å": {"Si49–F81": 1.58, "Si52–F82": 1.58, "F81–F82": 2.55, "Si49–Si52": 4.15}, "bonded_neighbours_Å": {"Si49": "F81 1.58, F73 1.61, Si48 2.33, Si41 2.35", "Si52": "F82 1.58, F76 1.60, Si43 2.33, Si44 2.35", "F81": "Si49 1.58", "F82": "Si52 1.58"}, "hirshfeld_charges_e": {"Si49": 0.33, "Si52": 0.33, "F81": -0.17, "F82": -0.17}, "moments_muB": {"cell": 1.0}, "gap_eV": {"r²SCAN+rVV10": 0.0, "HSE06-D3(BJ)": 0.0}, "dipole_e_Å": -1.03}]}, "structures": {"about": "Positions in Å of the reacting groups and the atoms that hold them, with the vacuum along +z. The minima and saddles are r²SCAN+rVV10's. The slab is periodic in its plane, so two bonded atoms may be printed a cell apart.", "the surface before the step": "Si41 4.16 6.71 13.60; Si43 4.02 1.40 13.70; Si44 6.71 4.16 13.60; Si48 1.40 4.02 13.70; Si49 3.23 4.93 14.83; Si52 4.93 3.23 14.83; F73 2.90 5.43 16.32; F76 5.43 2.90 16.32", "the surface after the step": "Si41 4.18 6.77 13.60; Si43 4.01 1.36 13.70; Si44 6.77 4.18 13.60; Si48 1.36 4.01 13.70; Si49 2.63 5.56 14.89; Si52 5.56 2.63 14.89; F73 1.60 6.72 15.33; F76 6.72 1.61 15.33; F81 3.21 5.02 16.26; F82 5.02 3.22 16.26"}, "notes_on_the_results": {"doubts": ["In the surface before the step and the surface after the step the slab has no gap over its k-points, as where a carrier spreads through it, so its total moment is only the one that was imposed. "]}, "run_times": ["r²SCAN+rVV10 relaxation in VASP, with the learned potential PET-MAD choosing the steps (80 atoms): 922 s on 16 vCPUs (AMD EPYC).", "r²SCAN+rVV10 single point in VASP, after a rough start in RPBE, 5 runs (80 to 82 atoms): 406 to 577 s each on 32 vCPUs (AMD EPYC, Intel Xeon).", "search for the step's paths with the learned potential PET-MAD and D3(BJ), 2 runs (82 atoms): 709 to 2,887 s each on 16 vCPUs (AMD EPYC).", "starts for a second search with the learned potential PET-MAD and D3(BJ), 2 runs (82 atoms): 193 to 367 s each on 8 vCPUs (AMD EPYC, Intel Xeon).", "searches for saddles and their ends with a learned potential, and not DFT, 2 runs (82 atoms): 133 to 149 s each on one shared H100.", "r²SCAN+rVV10 relaxation in VASP, with the learned potential PET-MAD choosing the steps, 4 runs (80 to 82 atoms): 478 to 1,447 s each on 32 vCPUs (AMD EPYC, Intel Xeon).", "r²SCAN+rVV10 relaxation of a molecule in VASP, with the learned potential PET-MAD choosing the steps (2 atoms): 123 s on 8 vCPUs (AMD EPYC).", "r²SCAN+rVV10 single point of a molecule in VASP, after a rough start in RPBE (2 atoms): 95 s on 8 vCPUs (AMD EPYC).", "r²SCAN+rVV10 search for saddles and their ends in VASP, with the learned potential PET-MAD choosing the steps, 2 runs (82 atoms): 9,261 to 28,088 s each on 32 vCPUs (AMD EPYC).", "search for the lowest product with the learned potential PET-MAD and D3(BJ), 2 runs (82 atoms): 182 to 187 s each on 16 vCPUs (Intel Xeon).", "rev-vdW-DF2 single point of a molecule in VASP, after a rough start in RPBE (2 atoms): 82 s on 8 vCPUs (AMD EPYC).", "RPBE single point of a molecule in VASP, after a rough start in RPBE (2 atoms): 48 s on 8 vCPUs (AMD EPYC).", "HSE06-D3(BJ) single point of a molecule in VASP, after a rough start in RPBE (2 atoms): 30 s on 8 vCPUs (AMD EPYC).", "rev-vdW-DF2 single point in VASP, after a rough start in RPBE, 3 runs (80 to 82 atoms): 234 to 309 s each on 32 vCPUs (AMD EPYC).", "RPBE single point in VASP, after a rough start in RPBE, 3 runs (80 to 82 atoms): 261 to 282 s each on 32 vCPUs (AMD EPYC, Intel Xeon).", "HSE06-D3(BJ) single point in VASP, after a rough start in RPBE, 3 runs (80 to 82 atoms): 1,158 to 1,442 s each on 32 vCPUs (AMD EPYC).", "r²SCAN+rVV10 force constants by finite differences in VASP, 3 runs (80 to 82 atoms): 7,225 to 12,543 s each on 32 vCPUs (AMD EPYC, Intel Xeon).", "r²SCAN+rVV10 force constants by finite differences in VASP (2 atoms): 323 s on 8 vCPUs (AMD EPYC).", "search for open lines to the bond with the learned potential PET-MAD and D3(BJ) (82 atoms): 302 s on 16 vCPUs (Intel Xeon).", "search for an intact product with the learned potential PET-MAD and D3(BJ) (82 atoms): 221 s on 16 vCPUs (AMD EPYC)."]}